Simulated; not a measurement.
{"formula": "C12H6Li2O4", "space_group": "P2_1/c", "property": "point defect", "of": {"defect": "F on O's site", "site": ["O", "4e", 0.1005, 0.6716, 0.5683]}, "method": {"name": "r²SCAN+rVV10 supercell at one k-point, searched from several starting structures in PBEsol, relaxed in VASP, given its energies by single points in our DFT code, corrected for its size, and set against HSE06's band edges", "program": "VASP 6.6.1 for the supercells' structures, with our DFT code for their energies, our DFT code for the band edges and the permittivity, and pydefect 0.10.1 for the correction", "known_error": "Twenty donors' levels were 0.15 eV from measured ones on average, but the seven deeper than 0.1 eV were 0.4 off and the worst 1.4; formation energies were 0.5 eV off for Schottky and Frenkel pairs, nearly all in halides, and a like calculation of neutral oxygen vacancies was 0.8 eV off. All those tests but the oxygen vacancies' had VASP's energies for the supercells, and not our DFT code's. The cells weren't relaxed again in our DFT code, which would usually change the energies only slightly. A capture's relaxation and emission peak are more sensitive to that."}, "notes": ["The remaining notes are on the crystal's structure and ground state.", "The gap in r²SCAN+rVV10 is typically 20 to 30% too narrow, by our tests."], "caution": "Some of these results are doubtful; see the notes after them.", "values": {"host_band_gap_eV": 3.26, "stable_charges": [1, 0], "further_charges_may_be_stable": true, "transition_levels": [{"charges": "+1/0", "above_valence_band_eV": 1.88, "below_conduction_band_eV": 1.38}], "formation_energy_with_fermi_level_at_valence_band_top_eV": {"+1": 0.57, "0": 2.46, "-1": 6.43}, "formation_energy_with_fermi_level_in_mid_gap_eV": 2.2, "growth_for_these_energies": {"chemical_potentials_from_elements_at_0_K_eV": {"F": -4.09, "O": -2.56}, "in_equilibrium_with": ["the phases into which the crystal would decompose, in its place", "elemental C", "solid CH₄ from the Materials Project", "solid H₂O from the Materials Project", "solid Li₂CO₃ from the Materials Project", "solid LiF from the Materials Project"]}, "unpaired_electrons": {"+1": 0, "0": 1}, "capture_of_a_carrier": {"charge_before": 0, "captures": "hole", "zero_phonon_line_eV": 1.88, "relaxation_energy_eV": 0.4, "mean_phonon_energy_meV": 135, "huang_rhys_factor": null, "classical_barrier_to_nonradiative_capture_eV": null, "emission_peak_if_radiative_eV": 1.48, "emission_width_at_300_K_eV": 0.55}}, "structure": {"cell": {"a": 10.192, "b": 5.347, "c": 8.355, "beta": 100.76}, "sites": [["Li", "4e", 0.014, 0.1144, 0.147], ["H", "4e", 0.2732, 0.1774, 0.208], ["H", "4e", 0.2979, 0.6449, 0.4416], ["H", "4e", 0.497, 0.0545, 0.1673], ["C", "4e", 0.1401, 0.611, 0.1127], ["C", "4e", 0.2713, 0.5258, 0.0759], ["C", "4e", 0.3281, 0.2032, 0.6391], ["C", "4e", 0.3415, 0.6792, 0.9892], ["C", "4e", 0.4533, 0.2288, 0.1177], ["C", "4e", 0.4711, 0.6146, 0.9668], ["O", "4e", 0.0776, 0.0351, 0.6913], ["O", "4e", 0.1005, 0.6716, 0.5683]], "relaxed_in": "r²SCAN+rVV10", "starting_structure": "a measured one from the Crystallography Open Database"}, "ground_state": {"method": "r²SCAN+rVV10", "program": "our DFT code", "energy_above_hull_meV_per_atom": 140, "magnetic_order": "none"}, "notes_on_the_results": {"notes": ["Charges from +1 to −1 were calculated, in a supercell of 96 atoms whose images lie 9.9 Å apart. There, at one mean-value k-point, away from Γ, VASP relaxed ten defect structures with PBEsol, and then, with r²SCAN+rVV10, the best at each charge that the defect held. A relaxation stops, often at its first step in the second functional, once it is predicted to gain under 4 meV more in the first or 8 meV in the second, and that gain is counted. One that runs out of steps may have up to 50 meV left. The size correction (after Kumagai and Oba) uses a static permittivity of 3.3 to 5.7 by axis. Of two sites it is on the one that is lowest at a charge of +1, by 0.09 eV in PBEsol. Its other charges were started only there, and on another site its levels may differ.", "Aligned by the mean electrostatic potential, HSE06's valence-band top lies 0.28 eV below r²SCAN+rVV10's, and its conduction-band bottom 0.34 eV above r²SCAN+rVV10's, whose gap is 2.64 eV with the supercell's settings. Unless it is said below, a deep level stays put while those edges move, so its depth changes by that edge's shift.", "The formation energies and levels are from single points in our DFT code with r²SCAN+rVV10, at the same k-point, on the structures that VASP relaxed: the perfect cell's and the defect's at charges of +1, 0 and −1. The elements' energies are our DFT code's too, as the chemical potentials are. The structures, the spins, the orbitals that decide which states count and the relaxation that follows a capture are VASP's. So are r²SCAN's own gap and band edges above.", "At a charge of +1, it has 1 C at 1.39 Å, where O had 1 C at 1.26 Å. At a charge of 0, with one unpaired electron and 57% of the atoms' spin on three C and one O, it has 1 C at 1.45 Å, where O had 1 C at 1.26 Å.", "By these energies the crystal can't form from H₂ and O₂ at 1000 K and 1 bar (−0.71 eV for H and −1.10 eV for O), so, of the growths that its competing phases allow, the one that needs the least of those gases is taken, whether or not it is the best. These energies put the crystal 140 meV per atom above its competing phases of other formulas, so it is taken as level with them, which narrows the chemical potentials' range or fixes them.", "At a charge of 0 the defect can capture a hole from the valence-band top, which frees 1.88 eV. The atoms then move, by 0.9 amu^½ Å in mass-weighted distance, and give 0.40 eV to phonons, so the emission peaks at 1.48 eV. Of that relaxation, 0.14 eV is the correction for the cell's size, mostly for the ions' polarisation beyond it. The motion and its forces are only those within the cell. By the forces that set off that motion, the phonons' mean energy is 135 meV. That makes the band 0.55 eV wide at half its height in the cold, and 0.55 eV at 300 K. The classical barrier to capture and the Huang–Rhys factor are too sensitive to the small forces that were left on the initial structure to be given. Any error in HSE06's gap passes into these energies. Stiff modes rule the phonons' mean energy, so a Huang–Rhys factor made from it would be a lower bound. In our tests in GaN, this method's emission peaks were 0.15 to 0.9 eV too low.", "At a charge of −1 the extra electrons spread widely from each of the search's usual starting structures that settled in PBEsol, whose conduction band lies too low. A DX centre isn't ruled out.", "No growth is in equilibrium with so unstable a crystal. Its own atoms' chemical potentials are on average 0.14 eV higher than those that are used, and one element's may be many times that, which would shift the formation energies, but not the levels.", "At a charge of −1, where it isn't stable, the last carriers may be the band's own, which only so small a cell holds near the defect. Only the nearest neighbours are listed, so longer bonds may be left out. HSE06 often makes so wide a gap too narrow, by a few tenths of an eV or, in the widest, by over 2 eV, so levels may lie further from one edge or both than is given, and one just inside the true gap may be missed. The edges' error also passes into the formation energies of charged states, and of those with a shallow or localised carrier.", "The remaining notes are on the crystal's structure and ground state.", "Its volume ends 5% smaller than in the measured structure from which it began."]}, "run_times": {"this_property": ["Our DFT code, r²SCAN single point, 2 runs (48 atoms): 7 s (24 k-points) and 11 s (96 k-points) on 16 vCPUs (AMD EPYC).", "Our DFT code, r²SCAN single point with band energies, 3 runs (48 atoms, 24 k-points): from 14 s (bands at 48 k-points) to 15 s (bands at 74 k-points) on 16 vCPUs (AMD EPYC), summing to 43 s.", "Our DFT code, HSE06 single point with band energies (48 atoms, 30 k-points, bands at 3 k-points): 6.1 min on 16 vCPUs (Intel Xeon).", "Our DFT code, r²SCAN single point with band energies (48 atoms, 50 k-points, bands at 4 k-points): 14 s on 16 vCPUs (Intel Xeon).", "Our DFT code, r²SCAN DFPT Γ-point phonons, permittivity and Born charges with their ground state (48 atoms, 36 k-points, further k-points of its own for the field's response): 3.9 min on 16 vCPUs (Intel Xeon).", "pydefect, finite-size charge corrections, 12 runs: 2 to 4 s each on 4 vCPUs (AMD EPYC), summing to 37 s.", "Our DFT code, r²SCAN+rVV10 single point, 4 runs (96 atoms, 1 k-point): from 11 s (charged cell) to 75 s (spin-polarised) on 4 vCPUs (Intel Xeon), summing to 2.0 min.", "Our DFT code, r²SCAN+rVV10 single point with band energies (48 atoms, 50 k-points, bands at 4 k-points): 47 s on 4 vCPUs (Intel Xeon).", "Its runs, timed or not, include those on the perfect crystal, and any on an element, but not those behind its hull of competing phases."]}}